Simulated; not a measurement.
{"formula": "Sc3Mg4Au4", "space_group": "Immm", "property": "plasma frequency and Fermi velocity", "method": {"name": "r²SCAN", "program": "The DFT code and BoltzTraP2 26.3.1", "known_error": "In our tests on 28 metals, its plasma frequencies missed the measured ones by 13% in the median and were mostly too high, most of all in the magnets Fe and FeSn, at 1.7 and 2.6 times the measured."}, "notes": ["BoltzTraP2 interpolated the bands from 8736 irreducible k-points. The sums over the Fermi surface are at 300 K, without spin–orbit coupling. The plasma frequency is Drude's, unscreened. All electrons are taken to have one mean free path λ, which isn't calculated. Correlations that make electrons heavier are left out."], "values": {"plasma_frequency_eV": 3.81, "rms_fermi_velocity_1e5_m_per_s": 4.7, "resistivity_times_mean_free_path_1e-16_ohm_m2": 18.4, "lowest_plasma_frequency_eV": 2.97, "highest_plasma_frequency_eV": 4.83, "resistivity_times_mean_free_path_along_best_axis_1e-16_ohm_m2": 11.7, "resistivity_times_mean_free_path_along_worst_axis_1e-16_ohm_m2": 25.8}, "structure": {"cell": {"a": 3.461, "b": 8.064, "c": 15.974}, "sites": [["Sc", "2a", 0, 0, 0], ["Sc", "4j", 0.5, 0, 0.3984], ["Mg", "8l", 0, 0.3128, 0.3339], ["Au", "4h", 0, 0.2064, 0.5], ["Au", "4i", 0, 0, 0.2584]], "relaxed_in": "r²SCAN", "starting_structure": "a calculated one from the Alexandria database"}, "ground_state": {"method": "r²SCAN", "program": "dft", "energy_above_hull_meV_per_atom": 53, "magnetic_order": "none"}, "notes_on_the_results": {"notes": ["The plasma frequency is 4.83 eV along a, 3.38 along c and 2.97 along b, with a root mean square of 3.81. On their own k-mesh, these sums have 0.51 states per eV and atom at the Fermi level.", "The resistivity times λ is 11.7 × 10⁻¹⁶ Ω m² along a, 25.7 along c and 25.8 along b, with a harmonic mean of 18.4."]}, "run_times": {"this_property": ["r²SCAN single point with band energies, 19 runs (11 atoms, 192 k-points): from 8 s (bands at 66 k-points) to 39 s (bands at 1,248 k-points) on 16 vCPUs (AMD EPYC), summing to 9.0 min.", "BoltzTraP2, band interpolation and Boltzmann transport, 5 runs (11 atoms, 8 bands): from 6 s (66 irreducible k-points) to 47 s (2,865 irreducible k-points) on 4 vCPUs (Intel Xeon), summing to 78 s.", "BoltzTraP2, band interpolation and Boltzmann transport (11 atoms, 8 bands, 8,736 irreducible k-points): 4.7 min on 32 vCPUs (AMD EPYC).", "Together these used 5.0 vCPU-hours."]}}